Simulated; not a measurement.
{"series": "Mn–N pairs in conductors", "what_changes": "the host", "about": "These values are gathered from the members' own records, and the series may have further members that aren't given here. A pair of members is compared in the methods that have both. The methods disagree on it if two put it in opposite orders, each by more than any stated margin, and it's otherwise too close to tell if one is within that margin. Signs are counted likewise. A percentage is null where the mean size is within the margin. Agreement between methods doesn't show that they're right.", "quantities": [{"quantity": "the greatest binding energy among the forms calculated, positive where the two attract, in eV", "methods_and_checks": [{"for": ["Al, with Mn (in place of Al) and N (between the sites)"], "about": "Plane-wave PAW DFT in VASP 6.6.1, at 0 K and with no zero-point energy, in one periodic supercell of the ideal crystal. The learned potential PET-MAD proposed starts, and r²SCAN relaxed them. PBEsol and RPBE are single points on those structures, scaled to each one's own volume, and might themselves prefer others. r²SCAN is corrected to a denser k-mesh, on which the other two ran self-consistently. All three share r²SCAN's correction for elastic images. Against five measured pairs of substitutional metals in Cu and Ag, r²SCAN's mean error is 0.03 eV (29%), and it missed our mark on their differences, so close members may be out of order. It binds six measured pairs with interstitial guests in Nb and Ta 8 to 80% too weakly, which met our mark for two interstitials, and missed it for an interstitial with a substitutional guest. Compounds haven't been checked. In three tests in Al and Cu, a larger cell moved r²SCAN's values by 0.001 to 0.08 eV (2 to 60%)."}, {"for": ["Cu, with Mn (in place of Cu) and N (between the sites)", "CuAl₂, with Mn (in place of Cu) and N (between the sites)", "Ir, with Mn (in place of Ir) and N (between the sites)", "Mo, with Mn (in place of Mo) and N (between the sites)", "Ru, with Mn (in place of Ru) and N (between the sites)"], "about": "Plane-wave PAW DFT in VASP 6.6.1, at 0 K and with no zero-point energy, in one periodic supercell of the ideal crystal. The learned potential PET-MAD proposed starts, and r²SCAN relaxed them. PBEsol and RPBE are single points on those structures, scaled to each one's own volume, and might themselves prefer others. All three share r²SCAN's corrections for a denser k-mesh and for elastic images. Against five measured pairs of substitutional metals in Cu and Ag, r²SCAN's mean error is 0.03 eV (29%), and it missed our mark on their differences, so close members may be out of order. It binds six measured pairs with interstitial guests in Nb and Ta 8 to 80% too weakly, which met our mark for two interstitials, and missed it for an interstitial with a substitutional guest. Compounds haven't been checked. In three tests in Al and Cu, a larger cell moved r²SCAN's values by 0.001 to 0.08 eV (2 to 60%)."}, {"for": ["fcc-Co, with Mn (in place of Co) and N (between the sites)"], "about": "Plane-wave PAW DFT in VASP 6.6.1, at 0 K and with no zero-point energy, in one periodic supercell of the ideal crystal. The learned potential PET-MAD proposed starts, and r²SCAN relaxed them. PBEsol and RPBE are single points on those structures, scaled to each one's own volume, and might themselves prefer others. All three share r²SCAN's corrections for a denser k-mesh and for elastic images. Against five measured pairs of substitutional metals in Cu and Ag, r²SCAN's mean error is 0.03 eV (29%), and it missed our mark on their differences, so close members may be out of order. It binds six measured pairs with interstitial guests in Nb and Ta 8 to 80% too weakly, which met our mark for two interstitials, and missed it for an interstitial with a substitutional guest. Compounds haven't been checked. In three tests in Al and Cu, a larger cell moved r²SCAN's values by 0.001 to 0.08 eV (2 to 60%). r²SCAN overstates cobalt's moment, which may shift these energies. In this host it often binds close pairs with C or N far more strongly than the other two methods, by enough to change the sign."}], "members": [{"member": "Al, with Mn (in place of Al) and N (between the sites)", "note": "r²SCAN's are 4.33 Å apart. Its own record lists doubts.", "r²SCAN": 0.057, "PBEsol": 0.067, "RPBE": 0.051}, {"member": "Cu, with Mn (in place of Cu) and N (between the sites)", "note": "r²SCAN's are 1.85 Å apart.", "r²SCAN": 0.574, "PBEsol": 0.801, "RPBE": 0.664}, {"member": "CuAl₂, with Mn (in place of Cu) and N (between the sites)", "note": "r²SCAN's are 3.87 Å apart. Its own record lists doubts.", "r²SCAN": 0.028, "PBEsol": 0.055, "RPBE": 0.04}, {"member": "Ir, with Mn (in place of Ir) and N (between the sites)", "note": "r²SCAN's are 1.80 Å apart. Its own record lists doubts.", "r²SCAN": 0.557, "PBEsol": 0.766, "RPBE": 0.609}, {"member": "Mo, with Mn (in place of Mo) and N (between the sites)", "note": "r²SCAN's are 1.85 Å apart. Its own record lists doubts.", "r²SCAN": 0.776, "PBEsol": 0.978, "RPBE": 0.775}, {"member": "Ru, with Mn (in place of Ru) and N (between the sites)", "note": "r²SCAN's are 1.90 Å apart. Its own record lists doubts.", "r²SCAN": 0.556, "PBEsol": 0.588, "RPBE": 0.522}, {"member": "fcc-Co, with Mn (in place of Co) and N (between the sites)", "note": "r²SCAN's are 1.91 Å apart. Its own record lists doubts.", "r²SCAN": 0.325, "PBEsol": 0.294, "RPBE": 0.24}], "agreement": {"margin": 0.02, "all methods": {"on_each_member's_sign": {"agree": 7, "disagree": 0}, "on_each_pair's_order": {"agree": 17, "disagree": 0, "too_close_to_tell": 4}}, "PBEsol against r²SCAN": {"on_each_member's_sign": {"agree": 7, "disagree": 0}, "on_each_pair's_order": {"agree": 17, "disagree": 0, "too_close_to_tell": 4}, "mean_difference": 0.0966, "mean_absolute_difference_as_percent_of_the_mean_size": 25.7, "mean_absolute_difference_in_changes_between_members_as_percent_of_their_mean_size": 38.4}, "RPBE against r²SCAN": {"on_each_member's_sign": {"agree": 7, "disagree": 0}, "on_each_pair's_order": {"agree": 17, "disagree": 0, "too_close_to_tell": 4}, "mean_difference": 0.004, "mean_absolute_difference_as_percent_of_the_mean_size": 9.7, "mean_absolute_difference_in_changes_between_members_as_percent_of_their_mean_size": 20.4}}}, {"quantity": "the binding energy of the closest form calculated (r²SCAN's lowest of any within 0.15 Å of the least distance), positive where the two attract, in eV", "methods_and_checks": [{"for": ["Al, with Mn (in place of Al) and N (between the sites)"], "about": "Plane-wave PAW DFT in VASP 6.6.1, at 0 K and with no zero-point energy, in one periodic supercell of the ideal crystal. The learned potential PET-MAD proposed starts, and r²SCAN relaxed them. PBEsol and RPBE are single points on those structures, scaled to each one's own volume, and might themselves prefer others. r²SCAN is corrected to a denser k-mesh, on which the other two ran self-consistently. All three share r²SCAN's correction for elastic images. Against five measured pairs of substitutional metals in Cu and Ag, r²SCAN's mean error is 0.03 eV (29%), and it missed our mark on their differences, so close members may be out of order. It binds six measured pairs with interstitial guests in Nb and Ta 8 to 80% too weakly, which met our mark for two interstitials, and missed it for an interstitial with a substitutional guest. Compounds haven't been checked. In three tests in Al and Cu, a larger cell moved r²SCAN's values by 0.001 to 0.08 eV (2 to 60%)."}, {"for": ["Cu, with Mn (in place of Cu) and N (between the sites)", "CuAl₂, with Mn (in place of Cu) and N (between the sites)", "Ir, with Mn (in place of Ir) and N (between the sites)", "Mo, with Mn (in place of Mo) and N (between the sites)", "Ru, with Mn (in place of Ru) and N (between the sites)"], "about": "Plane-wave PAW DFT in VASP 6.6.1, at 0 K and with no zero-point energy, in one periodic supercell of the ideal crystal. The learned potential PET-MAD proposed starts, and r²SCAN relaxed them. PBEsol and RPBE are single points on those structures, scaled to each one's own volume, and might themselves prefer others. All three share r²SCAN's corrections for a denser k-mesh and for elastic images. Against five measured pairs of substitutional metals in Cu and Ag, r²SCAN's mean error is 0.03 eV (29%), and it missed our mark on their differences, so close members may be out of order. It binds six measured pairs with interstitial guests in Nb and Ta 8 to 80% too weakly, which met our mark for two interstitials, and missed it for an interstitial with a substitutional guest. Compounds haven't been checked. In three tests in Al and Cu, a larger cell moved r²SCAN's values by 0.001 to 0.08 eV (2 to 60%)."}, {"for": ["fcc-Co, with Mn (in place of Co) and N (between the sites)"], "about": "Plane-wave PAW DFT in VASP 6.6.1, at 0 K and with no zero-point energy, in one periodic supercell of the ideal crystal. The learned potential PET-MAD proposed starts, and r²SCAN relaxed them. PBEsol and RPBE are single points on those structures, scaled to each one's own volume, and might themselves prefer others. All three share r²SCAN's corrections for a denser k-mesh and for elastic images. Against five measured pairs of substitutional metals in Cu and Ag, r²SCAN's mean error is 0.03 eV (29%), and it missed our mark on their differences, so close members may be out of order. It binds six measured pairs with interstitial guests in Nb and Ta 8 to 80% too weakly, which met our mark for two interstitials, and missed it for an interstitial with a substitutional guest. Compounds haven't been checked. In three tests in Al and Cu, a larger cell moved r²SCAN's values by 0.001 to 0.08 eV (2 to 60%). r²SCAN overstates cobalt's moment, which may shift these energies. In this host it often binds close pairs with C or N far more strongly than the other two methods, by enough to change the sign."}], "members": [{"member": "Al, with Mn (in place of Al) and N (between the sites)", "note": "r²SCAN's are 1.93 Å apart. Its own record lists doubts.", "r²SCAN": -0.398, "PBEsol": -0.382, "RPBE": -0.388}, {"member": "Cu, with Mn (in place of Cu) and N (between the sites)", "note": "r²SCAN's are 1.85 Å apart.", "r²SCAN": 0.574, "PBEsol": 0.801, "RPBE": 0.664}, {"member": "CuAl₂, with Mn (in place of Cu) and N (between the sites)", "note": "r²SCAN's are 2.98 Å apart. Its own record lists doubts.", "r²SCAN": -0.045, "PBEsol": -0.136, "RPBE": -0.09}, {"member": "Ir, with Mn (in place of Ir) and N (between the sites)", "note": "r²SCAN's are 1.80 Å apart. Its own record lists doubts.", "r²SCAN": 0.557, "PBEsol": 0.766, "RPBE": 0.609}, {"member": "Mo, with Mn (in place of Mo) and N (between the sites)", "note": "r²SCAN's are 1.85 Å apart. Its own record lists doubts.", "r²SCAN": 0.776, "PBEsol": 0.978, "RPBE": 0.775}, {"member": "Ru, with Mn (in place of Ru) and N (between the sites)", "note": "r²SCAN's are 1.90 Å apart. Its own record lists doubts.", "r²SCAN": 0.556, "PBEsol": 0.588, "RPBE": 0.522}, {"member": "fcc-Co, with Mn (in place of Co) and N (between the sites)", "note": "r²SCAN's are 1.91 Å apart. Its own record lists doubts.", "r²SCAN": 0.325, "PBEsol": 0.294, "RPBE": 0.24}], "agreement": {"margin": 0.02, "all methods": {"on_each_member's_sign": {"agree": 7, "disagree": 0}, "on_each_pair's_order": {"agree": 18, "disagree": 0, "too_close_to_tell": 3}}, "PBEsol against r²SCAN": {"on_each_member's_sign": {"agree": 7, "disagree": 0}, "on_each_pair's_order": {"agree": 18, "disagree": 0, "too_close_to_tell": 3}, "mean_difference": 0.0806, "mean_absolute_difference_as_percent_of_the_mean_size": 25.0, "mean_absolute_difference_in_changes_between_members_as_percent_of_their_mean_size": 32.5}, "RPBE against r²SCAN": {"on_each_member's_sign": {"agree": 7, "disagree": 0}, "on_each_pair's_order": {"agree": 18, "disagree": 0, "too_close_to_tell": 3}, "mean_difference": -0.00186, "mean_absolute_difference_as_percent_of_the_mean_size": 9.8, "mean_absolute_difference_in_changes_between_members_as_percent_of_their_mean_size": 15.3}}}]}